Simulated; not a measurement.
{"formula": "TiTeS", "space_group": "P3m1", "property": "relaxed structure and formation energy", "method": {"name": "r²SCAN+rVV10", "program": "dft", "known_error": "On layered crystals in our tests, it missed measured formation enthalpies by 0.08 eV per atom and volumes by 1.9% on average. Its competing phases and elements may have used any of our builds. Put on one zero, their energies agreed within 0.13 meV per atom in nine of ten, but about one magnetic run in fifty ended in another state."}, "notes": ["A learned potential took the relaxation's first steps, and DFT finished it. No distortion of lower symmetry was looked for, except any that an order of spins or orbitals brings, so the crystal may be unstable against one.", "The values with spin–orbit coupling rest on a further run, with no atom moved. All the others leave it out.", "The hull is built from a list of measured and predicted phases of these elements, in the same method. Most of those were relaxed by a learned potential and then loosely by DFT, which in a few left the potential's cell as it was.", "In our tests the cohesive energies of 22 transition metals missed by 0.4 eV per atom on average, and a compound carries its elements' errors in proportion.", "The states at the Fermi level are averaged over about 0.1 eV.", "The formation energy is relative to ω-Ti (lower in r²SCAN+rVV10 than its usual form), trigonal Te and orthorhombic S₈.", "Our list of phases has no other structure of this formula, so none was compared.", "The relaxed crystal is itself among the listed phases, one from the Materials Project."], "structure": {"cell": {"a": 3.586, "c": 6.31}, "sites": [["Ti", "1a", 0, 0, 0], ["Te", "1b", "1/3", "2/3", 0.2959], ["S", "1c", "2/3", "1/3", 0.8064]], "relaxed_in": "r²SCAN+rVV10", "before_relaxation": {"source": "a calculated one from the Materials Project", "space_group": "P3m1", "cell": {"a": 3.604, "c": 6.526}, "sites": [["Ti", "1a", 0, 0, 0], ["Te", "1b", "1/3", "2/3", 0.2863], ["S", "1c", "2/3", "1/3", 0.8135]]}}, "values": {"formation_energy_eV_per_atom": -1.189, "energy_above_hull_meV_per_atom": 15, "cohesive_energy_eV_per_atom": 4.69, "band_gap_eV": 0.0, "states_at_fermi_level_per_eV_per_atom": 0.33, "unenhanced_sommerfeld_coefficient_mJ_per_K2_per_mol_of_atoms": 0.78, "density_g_per_cm3": 4.9, "volume_Å3_per_atom": 23.43, "magnetic_order": "none", "formation_energy_with_spin_orbit_eV_per_atom": -1.187, "band_gap_with_spin_orbit_eV": 0.0, "states_at_fermi_level_with_spin_orbit_per_eV_per_atom": 0.34, "dimensions_of_bonding": 2, "is_polar": true, "nearest_neighbours_Å": {"Ti–S": 2.4, "Ti–Te": 2.79}, "neighbours": {"Ti": "3 S at 2.40 Å and 3 Te at 2.79 Å [TiS₃Te₃ octahedron, angles 80 to 96°]", "Te": "3 Ti at 2.79 Å", "S": "3 Ti at 2.40 Å"}, "shortest_distances_of_other_pairs_Å": {"Ti–Ti": 3.59}, "lowest_mixture_of_other_formulas": [{"formula": "Ti2S3", "space_group": "Cc", "share_of_atoms": 0.556, "formation_energy_eV_per_atom": -1.67, "structure_is_by_analogy": true}, {"formula": "TiTe2", "space_group": "P-3m1", "share_of_atoms": 0.333, "formation_energy_eV_per_atom": -0.83, "structure_is_from": "the Materials Project"}, {"formula": "Te", "share_of_atoms": 0.111}], "energy_above_that_mixture_meV_per_atom": 15}, "notes_on_the_results": {"notes": ["Through its 3 Te and 3 S, Ti shares edges with 6 Ti.", "The strongest bonds, judged by their lengths, form layers, and the shortest contact between those is Te–S at 3.83 Å.", "No lower state came from starting with parallel spins."]}, "run_times": {"relaxation_and_ground_state": ["r²SCAN+rVV10 single point, 4 runs (3 atoms): from 5 s (196 k-points, spin-polarised) to 15 s (576 k-points, light settings) on 4 vCPUs, summing to 35 s.", "r²SCAN+rVV10 relaxation, 2 runs (3 atoms): 17 s (600 k-points, 7 steps) and 38 s (3,600 k-points, 5 steps) on 4 vCPUs (Intel Xeon 6975P-C).", "r²SCAN+rVV10 single point with band energies (3 atoms, 847 k-points, bands at 375 k-points): 10 s on 4 vCPUs (Intel Xeon 6975P-C).", "r²SCAN+rVV10 single point with density of states (3 atoms, 2,304 k-points): 13 s on 4 vCPUs (Intel Xeon 6975P-C).", "r²SCAN+rVV10+SOC single point with density of states (3 atoms, 2,304 k-points): 3 s on one H100 GPU.", "Together these used 7.5 vCPU-minutes and 3 s of an H100."]}}